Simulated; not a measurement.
{"formula": "ZnNiF6", "space_group": "R-3", "property": "electric field gradients and quadrupole couplings", "method": {"name": "r²SCAN+U (U = 2.4 eV on Ni)", "program": "our DFT code", "known_error": "In our tests on 74 crystals, none a known magnet or with a U, 83 quadrupole couplings lay typically 10% from the measured ones, but small ones can be far off, and in four salts with nearly degenerate d orbitals Fe's Mössbauer splittings were mostly 1.6 to 3 times too large."}, "notes": ["The gradients are for atoms at rest. Vzz is the tensor's principal value of largest size. A coupling is the size of eQVzz/h, for the isotope's tabulated quadrupole moment Q (Stone, IAEA, INDC(NDS)-0833, 2021).", "The gradient at Ni is less sure than the known error says. In our repeats of gradients over 0.3 × 10²¹ V/m² that passed our other checks, our DFT code's and VASP's sizes differed by over a quarter at 17 of 48 sites of Ni and 12 of 44 of Ir, against 4% of all others.", "The remaining notes are on the crystal's structure and ground state.", "In a compound of low-spin Fe, Co or Ni without moments, the gap in r²SCAN+U can be too wide as well as too narrow."], "structure": {"cell": {"a": 4.839, "c": 13.084}, "sites": [["Zn", "3a", 0, 0, 0], ["Ni", "3b", 0, 0, 0.5], ["F", "18f", 0.0175, 0.3087, 0.5788]], "relaxed_in": "r²SCAN+U (U = 2.4 eV on Ni)", "starting_structure": "a calculated one from the Materials Project"}, "values": {"sites": {"Zn": {"Vzz_1e21_V_per_m2": -0.84, "asymmetry": 0.0, "Vzz_axis": "along c", "isotope": "67Zn", "quadrupole_coupling_size_MHz": 2.49, "highest_NQR_line_MHz": 0.748}, "Ni": {"Vzz_1e21_V_per_m2": 0.166, "asymmetry": 0.0, "isotope": "61Ni", "quadrupole_coupling_size_MHz": 0.65, "highest_NQR_line_MHz": 0.325}, "F": {"Vzz_1e21_V_per_m2": 23.3, "asymmetry": 0.22}}}, "ground_state": {"method": "r²SCAN+U", "program": "our DFT code", "energy_above_hull_meV_per_atom": 0, "magnetic_order": "none"}, "run_times": {"this_property": ["Our DFT code, r²SCAN+U single point with electric field gradients (8 atoms, 448 k-points): 15 s on 4 vCPUs (AMD EPYC)."]}}